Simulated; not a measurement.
{"series": "added H, on a monolayer of WS₂", "what_changes": "the coverage", "about": "These values are gathered from the members' own records, and the series may have further members that aren't given here. A pair of members is compared in the methods that have both. The methods disagree on it if two put it in opposite orders, each by more than any stated margin, and it's otherwise too close to tell if one is within that margin. Signs are counted likewise. A percentage is null where the mean size is within the margin. Agreement between methods doesn't show that they're right.", "quantities": [{"quantity": "the mean energy of 1/2 H₂(g) → H(surface), in eV", "methods_and_checks": ["r²SCAN+rVV10, on the lowest structures that a search on learned potentials and DFT's relaxations found. A mean or a change counts from the starting surface. RPBE, rev-vdW-DF2 and HSE06 are single points on the r²SCAN+rVV10 structures and lattice, and of those only rev-vdW-DF2 has dispersion. The cell keeps the untreated lattice, so a modified layer can be strained. Energies have no zero-point, thermal or spin–orbit terms, and none is a barrier. These values haven't been checked against measurements."], "members": [{"member": "1.4 per nm², or 1/8 for each (1×1) cell of the unreconstructed face", "note": "Back bonds broken in the cell: 1. Added atoms that lie beneath a neighbour: 0.", "r²SCAN+rVV10": 1.46, "RPBE": 1.55, "rev-vdW-DF2": 1.43, "HSE06": 1.47}, {"member": "2.9 per nm², or 1/4 for each (1×1) cell of the unreconstructed face", "note": "Back bonds broken in the cell: 3. Added atoms that lie beneath a neighbour: 0. New bonds among the surface's own atoms: 1 S–S.", "r²SCAN+rVV10": 1.19, "RPBE": 1.26, "rev-vdW-DF2": 1.18, "HSE06": 1.21}, {"member": "5.7 per nm², or 1/2 for each (1×1) cell of the unreconstructed face", "note": "Back bonds broken in the cell: 7. Added atoms that lie beneath a neighbour: 0. New bonds among the surface's own atoms: 1 S–S.", "r²SCAN+rVV10": 1.16, "RPBE": 1.18, "rev-vdW-DF2": 1.13, "HSE06": 1.2}, {"member": "8.6 per nm², or 3/4 for each (1×1) cell of the unreconstructed face", "note": "Back bonds broken in the cell: 8. Added atoms that lie beneath a neighbour: 0. DFT also reached a lower structure, which doesn't count, as H₂S had come off it. The lowest that doesn't count lies 1.46 eV a cell below this one (13% of the first reaction's size). Its own record lists a doubt.", "r²SCAN+rVV10": 0.97, "RPBE": 1.06, "rev-vdW-DF2": 0.95, "HSE06": 1.01}, {"member": "11.5 per nm², or 1 for each (1×1) cell of the unreconstructed face", "note": "Back bonds broken in the cell: 10. Added atoms that lie beneath a neighbour: 4. Atoms other than H, N, O, S and halogens that lie over 1.2 Å from the starting places that they best match: 1 W (up to 5.2 Å; 1 lifted by over 1.5 Å, and at most 4.2). New bonds among the surface's own atoms: 2 W–S. Two H on the lifted W lie only 0.93 Å apart, as an H₂ ligand, though that is beyond our limit for a bond.", "r²SCAN+rVV10": 0.64, "RPBE": 0.69, "rev-vdW-DF2": 0.65, "HSE06": 0.65}], "agreement": {"margin": 0.03, "all methods": {"on_each_member's_sign": {"agree": 5, "disagree": 0}, "on_each_pair's_order": {"agree": 9, "disagree": 0, "too_close_to_tell": 1}}, "RPBE against r²SCAN+rVV10": {"on_each_member's_sign": {"agree": 5, "disagree": 0}, "on_each_pair's_order": {"agree": 9, "disagree": 0, "too_close_to_tell": 1}, "mean_difference": 0.064, "mean_absolute_difference_as_percent_of_the_mean_size": 5.9, "mean_absolute_difference_in_changes_between_members_as_percent_of_their_mean_size": 9.7}, "rev-vdW-DF2 against r²SCAN+rVV10": {"on_each_member's_sign": {"agree": 5, "disagree": 0}, "on_each_pair's_order": {"agree": 9, "disagree": 0, "too_close_to_tell": 1}, "mean_difference": -0.016, "mean_absolute_difference_as_percent_of_the_mean_size": 1.8, "mean_absolute_difference_in_changes_between_members_as_percent_of_their_mean_size": 5.4}, "HSE06 against r²SCAN+rVV10": {"on_each_member's_sign": {"agree": 5, "disagree": 0}, "on_each_pair's_order": {"agree": 9, "disagree": 0, "too_close_to_tell": 1}, "mean_difference": 0.024, "mean_absolute_difference_as_percent_of_the_mean_size": 2.2, "mean_absolute_difference_in_changes_between_members_as_percent_of_their_mean_size": 4.8}}}, {"quantity": "the rise of the vacuum level over the slab's inside, in eV", "methods_and_checks": ["r²SCAN+rVV10, on the lowest structures that a search on learned potentials and DFT's relaxations found. A mean or a change counts from the starting surface. RPBE, rev-vdW-DF2 and HSE06 are single points on the r²SCAN+rVV10 structures and lattice, and of those only rev-vdW-DF2 has dispersion. The cell keeps the untreated lattice, so a modified layer can be strained. Energies have no zero-point, thermal or spin–orbit terms, and none is a barrier. These values haven't been checked against measurements. A rebuilt layer's shift of levels depends on the structure that its search ended in, which all the methods share. In 76 such layers a second search moved it by a mean 22% (0.24 eV) in r²SCAN+rVV10, and by up to 2 eV, with a change of sign. It moved 78 plain overlayers' shifts by a mean 4%, and seven of those by 0.05 to 0.5 eV."], "members": [{"member": "1.4 per nm², or 1/8 for each (1×1) cell of the unreconstructed face", "r²SCAN+rVV10": -0.14, "RPBE": -0.13, "rev-vdW-DF2": -0.13, "HSE06": -0.14}, {"member": "2.9 per nm², or 1/4 for each (1×1) cell of the unreconstructed face", "r²SCAN+rVV10": -0.41, "RPBE": -0.37, "rev-vdW-DF2": -0.39, "HSE06": -0.43}, {"member": "5.7 per nm², or 1/2 for each (1×1) cell of the unreconstructed face", "r²SCAN+rVV10": -0.3, "RPBE": -0.24, "rev-vdW-DF2": -0.28, "HSE06": -0.33}, {"member": "8.6 per nm², or 3/4 for each (1×1) cell of the unreconstructed face", "note": "Its own record lists a doubt.", "r²SCAN+rVV10": -0.37, "RPBE": -0.34, "rev-vdW-DF2": -0.36, "HSE06": -0.37}, {"member": "11.5 per nm², or 1 for each (1×1) cell of the unreconstructed face", "r²SCAN+rVV10": -1.48, "RPBE": -1.4, "rev-vdW-DF2": -1.41, "HSE06": -1.52}], "agreement": {"margin": 0.03, "all methods": {"on_each_member's_sign": {"agree": 5, "disagree": 0}, "on_each_pair's_order": {"agree": 9, "disagree": 0, "too_close_to_tell": 1}}, "RPBE against r²SCAN+rVV10": {"on_each_member's_sign": {"agree": 5, "disagree": 0}, "on_each_pair's_order": {"agree": 9, "disagree": 0, "too_close_to_tell": 1}, "mean_difference": 0.044, "mean_absolute_difference_as_percent_of_the_mean_size": 8.1, "mean_absolute_difference_in_changes_between_members_as_percent_of_their_mean_size": 6.1}, "rev-vdW-DF2 against r²SCAN+rVV10": {"on_each_member's_sign": {"agree": 5, "disagree": 0}, "on_each_pair's_order": {"agree": 9, "disagree": 0, "too_close_to_tell": 1}, "mean_difference": 0.026, "mean_absolute_difference_as_percent_of_the_mean_size": 4.8, "mean_absolute_difference_in_changes_between_members_as_percent_of_their_mean_size": 4.7}, "HSE06 against r²SCAN+rVV10": {"on_each_member's_sign": {"agree": 5, "disagree": 0}, "on_each_pair's_order": {"agree": 10, "disagree": 0}, "mean_difference": -0.018, "mean_absolute_difference_as_percent_of_the_mean_size": 3.3, "mean_absolute_difference_in_changes_between_members_as_percent_of_their_mean_size": 3.9}}}, {"quantity": "the energy to take off SH(g), in eV", "methods_and_checks": ["r²SCAN+rVV10. Each value is one local removal from the lowest structure that a search found, with ligands from within 5 Å. What stays behind was only relaxed, so a value is an upper bound, and can jump by several eV between members with the atom that was within reach and how well its hole heals. All the methods share those structures, so their agreement doesn't make such a jump a trend in etching. None has been checked against a measurement. RPBE, rev-vdW-DF2 and HSE06 are single points on the r²SCAN+rVV10 structures and lattice, and of those only rev-vdW-DF2 has dispersion. The cell keeps the untreated lattice, so a modified layer can be strained. Energies have no zero-point, thermal or spin–orbit terms, and none is a barrier."], "members": [{"member": "1.4 per nm², or 1/8 for each (1×1) cell of the unreconstructed face", "note": "Bonds cut: 2 W–S. It had 1 of its 1 ligand already.", "r²SCAN+rVV10": 1.66, "RPBE": 0.87, "rev-vdW-DF2": 1.78, "HSE06": 1.45}, {"member": "2.9 per nm², or 1/4 for each (1×1) cell of the unreconstructed face", "note": "Bonds cut: 1 S–S. It had 1 of its 1 ligand already.", "r²SCAN+rVV10": 0.56, "RPBE": 0.06, "rev-vdW-DF2": 0.67, "HSE06": 0.33}], "agreement": {"margin": 0.03, "all methods": {"on_each_member's_sign": {"agree": 2, "disagree": 0}, "on_each_pair's_order": {"agree": 1, "disagree": 0}}, "RPBE against r²SCAN+rVV10": {"on_each_member's_sign": {"agree": 2, "disagree": 0}, "on_each_pair's_order": {"agree": 1, "disagree": 0}, "mean_difference": -0.645, "mean_absolute_difference_as_percent_of_the_mean_size": 58.1, "mean_absolute_difference_in_changes_between_members_as_percent_of_their_mean_size": 26.4}, "rev-vdW-DF2 against r²SCAN+rVV10": {"on_each_member's_sign": {"agree": 2, "disagree": 0}, "on_each_pair's_order": {"agree": 1, "disagree": 0}, "mean_difference": 0.115, "mean_absolute_difference_as_percent_of_the_mean_size": 10.4, "mean_absolute_difference_in_changes_between_members_as_percent_of_their_mean_size": 0.9}, "HSE06 against r²SCAN+rVV10": {"on_each_member's_sign": {"agree": 2, "disagree": 0}, "on_each_pair's_order": {"agree": 1, "disagree": 0}, "mean_difference": -0.22, "mean_absolute_difference_as_percent_of_the_mean_size": 19.8, "mean_absolute_difference_in_changes_between_members_as_percent_of_their_mean_size": 1.8}}}, {"quantity": "the energy to take off H₂S(g), in eV"}]}